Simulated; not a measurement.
{"formula": "Rb2NiRh3F12", "space_group": "R-3m", "property": "magnetic ground state among collinear orders", "method": {"name": "r²SCAN+U (U = 2.4 eV on Ni)", "program": "dft", "known_error": "On oxides and halides with a U in our tests, it told rightly whether a magnet has a net moment or is an antiferromagnet in 158 of 184, missed measured ordered moments by 0.3 μB on average, and gave an order to 10 of 11 that really have none. Its competing phases and elements may have used any of our builds. Put on one zero, their energies agreed within 0.13 meV per atom in nine of ten, but about one magnetic run in fifty ended in another state."}, "notes": ["The moments are spins alone, and a site's is that within a sphere whose radius is about 0.4 of its atom's shortest bond.", "A label such as F1 counts that element's sites, in the structure's order."], "caution": "Some of these results are doubtful; see the notes after them.", "structure": {"cell": {"a": 7.391, "c": 17.79}, "sites": [["Rb", "6c", 0, 0, 0.3649], ["Ni", "3a", 0, 0, 0], ["Rh", "9d", 0.5, 0, 0.5], ["F", "18h", 0.1328, 0.8672, 0.9422], ["F", "18h", 0.135, 0.865, 0.1963]], "relaxed_in": "r²SCAN+U (U = 2.4 eV on Ni)", "starting_structure": "a calculated one from the Alexandria database"}, "values": {"magnetic_order": "ferromagnetic", "kind_of_order_is_decided_in_this_method": false, "net_moment_μB_per_formula_unit": 1.0, "magnetisation_T": 0.042, "site_moments_μB": {"Ni": 1.74, "Rh": -0.24, "F1": 0.03}, "spin_polarisation_at_fermi_level_percent": -100, "whole_band_gap_of_the_insulating_spin_eV": 1.9, "list_of_orders": [{"order": "parallel spins with the moments on Rh reversed", "energy_meV_per_magnetic_atom": -2.6}, {"order": "parallel spins", "energy_meV_per_magnetic_atom": 0}, {"order": "spins opposed in all of the Ni–Ni pairs at 7.31 Å", "energy_meV_per_magnetic_atom": 1.4}, {"order": "spins opposed in 1/3 of the Ni–Ni pairs at 7.31 Å", "energy_meV_per_magnetic_atom": 55}]}, "ground_state": {"method": "r²SCAN+U", "program": "dft", "energy_above_hull_meV_per_atom": 33}, "notes_on_the_results": {"notes": ["By their coarse meshes of k-points, the list's energies can be several meV off.", "The polarisation is averaged over about 0.1 eV, and is negative since it favours the minority spin.", "The magnetic order is undecided, since the lowest states are too close to rank with confidence. One of them has a net moment of 3.0 μB per formula unit, and the values are for another.", "This is the lowest state found from 14 collinear starts. The list's distances and energies, per Ni, are from rougher runs with fewer k-points, on the structure relaxed from parallel spins. With the full k-points, and relaxed only where that promised a gain, the best other state lies 4.5 meV per Ni higher. The list leaves out further states, from +80 up.", "The electrons with a U may settle in several states, and this is the lowest that a search found in this cell.", "The ground state's Fermi level lies about 0.1 eV above a gap of about 1.1 eV, with 1 electron between them for every 18 atoms. It is a half-metal, with its gap in the majority spin.", "The crystal comes out as a metal with its U, which suits insulators: a U favours moments, and an order of charges or orbitals that would open a gap can be missed."]}}